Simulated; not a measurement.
{"formula": "Tl3Sc2SbS6", "space_group": "C2/m", "property": "spin–orbit splittings at the band edges", "method": {"name": "r²SCAN with spin–orbit coupling", "program": "dft", "known_error": "In our tests on 11 semiconductors with no atom heavier than tellurium, r²SCAN's split-off energies were typically 5% under the measured ones (in Carrier and Wei, arXiv:cond-mat/0403409), while its gaps are usually too narrow, and its spin splittings have had only one test against measurement (Sakano et al., arXiv:1205.3005)."}, "notes": ["The bands, and so the gap, were made self-consistent with spin–orbit coupling, with no atom moved.", "The crystal has an inversion, which with time reversal keeps every level twofold, so no band's spins are split.", "Coordinates of k are in the reciprocal axes of the conventional cell.", "The remaining notes are on the crystal's structure and ground state.", "With spin–orbit coupling a gap in r²SCAN is usually too narrow, so it needn't be nearer the real one than the gap without."], "caution": "The crystal's structure or ground state is in some doubt; see the notes after the results.", "values": {"r²SCAN_gap_without_the_coupling_eV": 0.91, "r²SCAN_gap_with_the_coupling_eV": 0.77, "valence_top_at": "zone-boundary point k = (0, 0, 0.5)", "conduction_bottom_at": "zone-boundary point k = (0.5, 0.5, −0.5)", "valence_spin_splitting_meV": 0, "valence_spin_splitting_coefficient_α_eV_Å": 0, "conduction_spin_splitting_meV": 0, "conduction_spin_splitting_coefficient_α_eV_Å": 0}, "structure": {"cell": {"a": 6.718, "b": 11.629, "c": 7.763, "beta": 106.75}, "sites": [["Tl", "2a", 0, 0, 0], ["Tl", "4g", 0, 0.3357, 0], ["Sc", "4h", 0, 0.1667, 0.5], ["Sb", "2d", 0, 0.5, 0.5], ["S", "4i", 0.2171, 0, 0.6905], ["S", "8j", 0.2373, 0.3267, 0.6922]], "relaxed_in": "r²SCAN", "starting_structure": "a calculated one from the Alexandria database"}, "ground_state": {"method": "r²SCAN", "program": "dft", "energy_above_hull_meV_per_atom": 15, "magnetic_order": "none"}, "notes_on_the_results": {"notes": ["Without the coupling, neither edge is a threefold level that lies clear of the other bands, so no split-off energy is given.", "The remaining notes are on the crystal's structure and ground state.", "Without spin–orbit coupling, a narrow gap in r²SCAN of a compound of Sb, Te, Hg or Tl can be too wide as well as too narrow."]}, "run_times": {"this_property": ["r²SCAN+SOC single point with band energies (12 atoms, 32 k-points, with a search for the band edges over many further k-points): 16 s on 16 vCPUs (Intel Xeon)."]}}